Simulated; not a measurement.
{"formula": "Rh2IrSn4", "space_group": "C2/m", "property": "optical response and colour of a metal", "method": {"name": "r²SCAN", "program": "dft", "known_error": "In our tests on 21 metals, its reflectance near 633 nm missed the measured one by 4 percentage points in the median, but by 19 to 28 in copper, TiN and AuAl₂, and in an earlier test by 38 in VN."}, "notes": ["The spectrum is that of independent particles, without local fields or spin–orbit coupling. The free electrons' damping isn't calculated, but taken as 0.1 eV. The transitions between bands are smeared by 0.1 eV, and their lifetimes, which would smooth peaks and dips, are left out.", "A reflectance is a flat surface's at normal incidence, and the colour is that of its mirror reflection in daylight. They and ε are means over polarisations. The film is free-standing and has that mean ε, and the sunlight is AM1.5G. The sphere is far smaller than the wavelength, and a value for a range is a mean over photon energy.", "The lowest plasmon is taken as the first energy at which ε₁ rises through zero with an ε₂ under 2, or under 5 if that zero is sharp. The strongest peak of energy loss can lie far higher. Over 8 eV ε₁ often grazes zero, so the plasmon can be many eV wide, and another zero could have counted. Its energy hasn't been tested against measurement."], "values": {"unscreened_plasma_energy_of_free_electrons_eV": 4.21, "least_unscreened_plasma_energy_over_polarisations_eV": 2.6, "polarisation_of_plasmon_and_onset": "in the direction in which the crystal conducts best", "lowest_plasmon_eV": 15.67, "interband_onset_eV": null, "reflectance_percent": {"450 nm": 44, "550 nm": 49, "633 nm": 52, "650 nm": 52}, "permittivity_at_633_nm": {"ε1": 3.5, "ε2": 19}, "interband_ε2": {"0.5 eV": 27, "0.75 eV": 24, "1 eV": 21, "1.25 eV": 19, "1.5 eV": 18, "2 eV": 18, "3 eV": 15, "5 eV": 9.4}, "colour_CIELAB": {"L*": 75, "a*": 2, "b*": 4, "C*": 5}, "sunlight_absorbed_by_an_opaque_piece_percent": 48, "daylight_through_a_10_nm_film_percent": 29, "width_of_hyperbolic_range_eV": 0.0, "absorption_of_a_small_sphere_in_water_um2_per_um3": {"400 to 700 nm": 14, "700 to 1350 nm": 5.6}, "mean_interband_ε2_from_800_to_2500_nm": 21}, "structure": {"cell": {"a": 13.053, "b": 3.894, "c": 6.302, "beta": 113.06}, "sites": [["Rh", "4i", 0.2451, 0, 0.3024], ["Ir", "2a", 0, 0, 0], ["Sn", "4i", 0.1555, 0, 0.8281], ["Sn", "4i", 0.403, 0, 0.7069]], "relaxed_in": "r²SCAN", "starting_structure": "a calculated one from the Alexandria database"}, "ground_state": {"method": "r²SCAN", "program": "dft", "energy_above_hull_meV_per_atom": 48, "magnetic_order": "none"}, "notes_on_the_results": {"notes": ["The free electrons' plasma energy is 4.21 eV (5.8 along b, 3.6 at 22° from c and 2.6 at 45° from a). The plasmon is given for light polarised in the direction in which the crystal conducts best. That polarisation's ε₁ first rises through zero at 2.60 eV, but with an ε₂ of 11 that is too damped to count as a plasmon. The lowest zero that is sharp, or has little loss, is the plasmon at 15.67 eV.", "For light polarised in the direction in which the crystal conducts best, the ε₂ of the transitions between bands is already over 1 at 0.3 eV, the lowest energy that is looked at, so no onset is given. A clear window, in which it stays under 1 just above the plasmon, is looked for only where the plasmon lies under 5 eV.", "At 633 nm, by axis, ε is −4.6 + 17i along b, 3.8 + 23i at 12° from c and 11 + 16i at 35° from a. Depending on the polarisation, the reflectance runs from 44 to 57%, a contrast of 13 points.", "The absorption of a small sphere of it in water has no strong, clear peak between 0.5 and 5 eV, but rises to 56 μm² per μm³ by 5 eV. The sphere's plasmon needs ε₁ near −3.5 and a small ε₂.", "From 0.54 eV to 2.59 eV, ε₁ is negative for one polarisation and positive for another, and that is the widest of several such stretches. But to count as hyperbolic it has to be larger in size than ε₂ in both, and no such range is 0.05 eV wide. Within that stretch it comes nearest at 0.70 eV, where ε is −53 + 29i along b and 16 + 32i perpendicular to the ab plane."]}, "run_times": {"this_property": ["r²SCAN single point with independent-particle optics (7 atoms, 432 k-points, 113 bands, k·p interpolation between the k-points): 2.5 min on 4 vCPUs (AMD EPYC)."]}}